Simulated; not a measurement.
{"formula": "TiPTe", "space_group": "Immm", "property": "plasma frequency and Fermi velocity", "method": {"name": "r²SCAN", "program": "The DFT code and BoltzTraP2 26.3.1", "known_error": "In our tests on 28 metals, its plasma frequencies missed the measured ones by 13% in the median and were mostly too high, most of all in the magnets Fe and FeSn, at 1.7 and 2.6 times the measured."}, "notes": ["BoltzTraP2 interpolated the bands from 11534 irreducible k-points. The sums over the Fermi surface are at 300 K, without spin–orbit coupling. The plasma frequency is Drude's, unscreened. All electrons are taken to have one mean free path λ, which isn't calculated. Correlations that make electrons heavier are left out."], "caution": "Some of these results are doubtful; see the notes after them.", "structure": {"cell": {"a": 3.52, "b": 5.468, "c": 12.62}, "sites": [["Ti", "4i", 0, 0, 0.3805], ["P", "4g", 0, 0.3, 0], ["Te", "4j", 0.5, 0, 0.2038]], "relaxed_in": "r²SCAN", "starting_structure": "a calculated one from the Alexandria database"}, "values": {"plasma_frequency_eV": 1.16, "rms_fermi_velocity_1e5_m_per_s": 3.54, "resistivity_times_mean_free_path_1e-16_ohm_m2": 136, "lowest_plasma_frequency_eV": 1.04, "highest_plasma_frequency_eV": 1.3, "resistivity_times_mean_free_path_along_best_axis_1e-16_ohm_m2": 113, "resistivity_times_mean_free_path_along_worst_axis_1e-16_ohm_m2": 162}, "ground_state": {"method": "r²SCAN", "program": "dft", "energy_above_hull_meV_per_atom": 68, "magnetic_order": "none"}, "notes_on_the_results": {"notes": ["The plasma frequency is 1.30 eV along a, 1.11 along c and 1.04 along b, with a root mean square of 1.16. On their own k-mesh, these sums have 0.083 states per eV and atom at the Fermi level.", "The resistivity times λ is 113 × 10⁻¹⁶ Ω m² along a, 142 along c and 162 along b, with a harmonic mean of 136.", "In this method it has few carriers, whose number rests on a slight overlap of the bands, so these figures are only rough."]}, "run_times": {"this_property": ["r²SCAN single point with band energies (6 atoms, 432 k-points, bands at 105 k-points): 14 s on 4 vCPUs (AMD EPYC).", "r²SCAN single point with band energies, 16 runs (6 atoms, 432 k-points): from 8 s (bands at 290 k-points) to 24 s (bands at 2,307 k-points) on 16 vCPUs (AMD EPYC), summing to 4.1 min.", "BoltzTraP2, band interpolation and Boltzmann transport, 4 runs (6 atoms): from 3 s (3 bands, 105 irreducible k-points) to 25 s (4 bands, 2,002 irreducible k-points) on 4 vCPUs (AMD EPYC), summing to 38 s.", "BoltzTraP2, band interpolation and Boltzmann transport, 2 runs (6 atoms, 4 bands): 2.5 min (5,726 irreducible k-points) and 10 min (11,534 irreducible k-points) on 32 vCPUs (AMD EPYC).", "Together these used 8.0 vCPU-hours."]}}